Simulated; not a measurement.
{"formula": "Ca2Pd3AuSi4", "space_group": "P-4m2", "property": "orbital make-up of the electronic states", "method": {"name": "r²SCAN, with Löwdin's projections of the states", "program": "our DFT code", "known_error": "In our tests on 61 crystals, our DFT code and VASP agreed within 0.05 eV on a centre and 1 point on a share nine times in ten, but another choice of orbitals often changes a share by 10 to 60% of itself, and typically moves a centre by 0.1 eV, or by 0.3 for an early metal's d and 0.7 for a metal's p."}, "notes": ["Our DFT code projects the states on free atoms' orbitals, made orthogonal by Löwdin's method, and our own script averages over energy, so counts and shares are approximate.", "A shell's centre is the mean energy of the middle 80% of its filled states, over all its element's atoms, and its marks are the means around their 10% and 90% points. Its count includes its share of the bonds, so a formally empty shell has one too.", "Energies are from the Fermi level, and states are counted down to −12 eV, or −17 for Si 3p. A shell may have gaps between its marks, so its centre is a mean and needn't be a level. Weight in a distant band can pull a mark far out, and the centre too.", "Densities of states are of both spins, and are converged to about 5%, except beside narrow peaks and in dips. Those at the Fermi level are averaged over about 0.1 eV, so beside a steep edge they take in its tail.", "The rest of the states lies in shells that aren't named, such as most elements' outer s, or in no orbital, as between the atoms. Most metals' empty p shells aren't projected on, so their neighbours' counts and shares take in part of that weight.", "The empty d shell of Ca is projected on for the shares, and not for the counts.", "The d shell of Ca is wide enough to take in part of the neighbours' states, so its weight at the Fermi level can be too high.", "These states are calculated without spin–orbit coupling, which would split Au 5d."], "values": {"filled_shells": {"Pd 4d": {"electrons_per_atom": 9.3, "centre_eV": -3.81, "lower_mark_eV": -5.6, "upper_mark_eV": -2.0}, "Au 5d": {"electrons_per_atom": 9.6, "centre_eV": -5.72, "lower_mark_eV": -7.0, "upper_mark_eV": -3.5}, "Si 3p": {"electrons_per_atom": 3.2, "centre_eV": -3.52, "lower_mark_eV": -6.9, "upper_mark_eV": -0.5}}, "states_at_the_fermi_level_per_eV_per_atom": 0.45, "mean_states_per_eV_per_atom_in_ranges_from_the_fermi_level": {"−1.5 to 0 eV": 0.48, "−0.3 to 0 eV": 0.49, "0 to 0.3 eV": 0.41, "0 to 1.5 eV": 0.32}, "shares_at_the_fermi_level_percent": {"Si 3p": 42, "Pd 4d": 22, "Ca 3d": 17, "Au 5d": 3, "the rest": 15}, "states_at_the_fermi_level_per_eV_per_atom_of_its_element": {"Ca 3d": 0.39, "Pd 4d": 0.34, "Au 5d": 0.14, "Si 3p": 0.47}}, "structure": {"cell": {"a": 4.238, "c": 9.869}, "sites": [["Ca", "2g", 0, 0.5, 0.2484], ["Pd", "1a", 0, 0, 0], ["Pd", "1b", 0.5, 0.5, 0], ["Pd", "1c", 0.5, 0.5, 0.5], ["Au", "1d", 0, 0, 0.5], ["Si", "2g", 0, 0.5, 0.6349], ["Si", "2g", 0, 0.5, 0.8745]], "relaxed_in": "r²SCAN", "starting_structure": "a calculated one, made by putting other elements into a structure from the Materials Project or the Crystallography Open Database and relaxing it with the learned potential PET-OMat"}, "ground_state": {"method": "r²SCAN", "program": "our DFT code", "energy_above_hull_meV_per_atom": 1, "magnetic_order": "none"}, "notes_on_the_results": {"notes": ["Within 1.5 eV of the Fermi level the density of states, per eV and atom and averaged over about 0.1 eV, is highest (0.56) at the lower end of that range. Within 1.5 eV of the Fermi level it is lowest (0.25) at the upper end of that range."]}, "run_times": {"this_property": ["Our DFT code, r²SCAN single point with density of states, 2 runs (10 atoms, 324 k-points, 1,792-point k-mesh for the density of states): 22 to 26 s each on 16 vCPUs (AMD EPYC).", "Of these, the runs added for the analysis of the shells (methods run: r²SCAN) used 5.9 vCPU-minutes.", "Of these, the runs added for the analysis of the Fermi level (methods run: r²SCAN) used 6.9 vCPU-minutes.", "A calculation may also rest on runs that weren't added for it."]}}